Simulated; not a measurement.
{"formula": "NiGa2", "space_group": "I4/mmm", "property": "plasma frequency and Fermi velocity", "method": {"name": "r²SCAN", "program": "The DFT code and BoltzTraP2 26.3.1", "known_error": "In our tests on 28 metals, its plasma frequencies missed the measured ones by 13% in the median and were mostly too high, most of all in the magnets Fe and FeSn, at 1.7 and 2.6 times the measured."}, "notes": ["BoltzTraP2 interpolated the bands from 210 irreducible k-points. The sums over the Fermi surface are at 300 K, without spin–orbit coupling. The plasma frequency is Drude's, unscreened. All electrons are taken to have one mean free path λ, which isn't calculated. Correlations that make electrons heavier are left out."], "structure": {"cell": {"a": 3.986, "c": 11.192}, "sites": [["Ni", "4e", 0, 0, 0.1188], ["Ga", "4c", 0, 0.5, 0], ["Ga", "4d", 0, 0.5, 0.25]], "relaxed_in": "r²SCAN", "starting_structure": "a calculated one from the Alexandria database"}, "values": {"plasma_frequency_eV": 6.65, "rms_fermi_velocity_1e5_m_per_s": 8.4, "resistivity_times_mean_free_path_1e-16_ohm_m2": 9.58, "lowest_plasma_frequency_eV": 5.68, "highest_plasma_frequency_eV": 7.08, "resistivity_times_mean_free_path_along_best_axis_1e-16_ohm_m2": 8.44, "resistivity_times_mean_free_path_along_worst_axis_1e-16_ohm_m2": 13.1}, "ground_state": {"method": "r²SCAN", "program": "dft", "energy_above_hull_meV_per_atom": 30, "magnetic_order": "none"}, "notes_on_the_results": {"notes": ["The plasma frequency is 7.08 eV in the ab plane and 5.68 along c, with a root mean square of 6.65. On their own k-mesh, these sums have 0.36 states per eV and atom at the Fermi level.", "The resistivity times λ is 8.44 × 10⁻¹⁶ Ω m² in the ab plane and 13.1 along c, with a harmonic mean of 9.58."]}, "run_times": {"this_property": ["r²SCAN single point with band energies, 3 runs (6 atoms, 512 k-points): from 11 s (bands at 89 k-points) to 19 s (bands at 320 k-points) on 4 vCPUs (AMD EPYC), summing to 44 s.", "BoltzTraP2, band interpolation and Boltzmann transport, 2 runs (6 atoms, 5 bands): 9 s (89 irreducible k-points) and 10 s (210 irreducible k-points) on 4 vCPUs (AMD EPYC).", "Together these used 4.2 vCPU-minutes."]}}